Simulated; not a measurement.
{"formula": "La3Pt4", "space_group": "R-3", "property": "relaxed structure and formation energy", "method": {"name": "r²SCAN", "program": "our DFT code", "known_error": "On alloys and other crystals with few anions or none in our tests, it missed measured formation enthalpies by 0.05 eV per atom and volumes by 1.5% on average. Its competing phases and elements may have used one too. Put on one zero, their energies agreed within 0.13 meV per atom in nine of ten, but about one magnetic run in fifty ended in another state."}, "notes": ["A learned potential took the relaxation's first steps, and DFT finished it. No distortion of lower symmetry was looked for, except any that an order of spins or orbitals brings, so the crystal may be unstable against one.", "The values with spin–orbit coupling rest on a further run, with no atom moved. All the others leave it out. In our tests on six compounds, our DFT code and VASP differed by 0.01 eV per atom on average in the coupling's effect on the formation energy.", "The hull is built from a list of measured and predicted phases of these elements, in the same method. Most of those were relaxed by a learned potential and then loosely by DFT, which in a few left the potential's cell as it was.", "In our tests the cohesive energies of 22 transition metals missed by 0.4 eV per atom on average, and a compound carries its elements' errors in proportion.", "The states at the Fermi level are averaged over about 0.1 eV.", "A label such as Pt1 counts that element's sites, in the structure's order.", "The formation energy is relative to double hcp La and fcc Pt.", "Our list of phases has no other structure of this formula, so none was compared."], "structure": {"cell": {"a": 13.935, "c": 5.828}, "sites": [["La", "18f", 0.0419, 0.2085, 0.2413], ["Pt", "3a", 0, 0, 0], ["Pt", "3b", 0, 0, 0.5], ["Pt", "18f", 0.0545, 0.4452, 0.3876]], "relaxed_in": "r²SCAN", "before_relaxation": {"source": "a calculated one from the Materials Project", "space_group": "R-3", "cell": {"a": 13.918, "c": 5.841}, "sites": [["La", "18f", 0.0417, 0.2083, 0.2415], ["Pt", "3a", 0, 0, 0], ["Pt", "3b", 0, 0, 0.5], ["Pt", "18f", 0.0544, 0.4452, 0.387]]}}, "values": {"formation_energy_eV_per_atom": -1.23, "energy_above_hull_meV_per_atom": 0, "cohesive_energy_eV_per_atom": 6.16, "band_gap_eV": 0.0, "states_at_fermi_level_per_eV_per_atom": 0.46, "unenhanced_sommerfeld_coefficient_mJ_per_K2_per_mol_of_atoms": 1.09, "density_g_per_cm3": 12.17, "volume_Å3_per_atom": 23.34, "magnetic_order": "none", "formation_energy_with_spin_orbit_eV_per_atom": -1.173, "band_gap_with_spin_orbit_eV": 0.0, "states_at_fermi_level_with_spin_orbit_per_eV_per_atom": 0.5, "dimensions_of_bonding": 3, "is_polar": false, "nearest_neighbours_Å": {"Pt–Pt": 2.91, "La–Pt": 2.93}, "neighbours": {"La": "9 Pt at 2.93 to 3.42 Å and 3 La (1 at 3.64 and 2 at 3.87 Å)", "Pt1": "2 Pt at 2.91 Å and 6 La at 3.01 Å", "Pt2": "2 Pt at 2.91 Å and 6 La at 3.06 Å", "Pt3": "7 La at 2.93 to 3.42 Å and 3 Pt (1 at 2.95 and 2 at 3.04 Å)"}, "lowest_mixture_of_other_formulas": [{"formula": "LaPt", "space_group": "Cmcm", "share_of_atoms": 0.635, "formation_energy_eV_per_atom": -1.273, "structure_is_from": "the Materials Project"}, {"formula": "La7Pt16", "space_group": "I-42m", "share_of_atoms": 0.365, "formation_energy_eV_per_atom": -1.148, "structure_is_by_analogy": true}], "energy_above_that_mixture_meV_per_atom": -3}, "measured": ["The measured Debye temperature is 178 K, with under 20% LaPt₂ impurity, from the heat capacity, on a polycrystal (Kawashima et al., arXiv:1210.4624, 2012).", "The measured superconducting critical temperature is 0.51 K, at the onset of shielding, by AC susceptibility, on a polycrystal (Kawashima et al., arXiv:1210.4624, 2012).", "The measured Sommerfeld coefficient is 15.5 mJ/K² per mole of formula units, with under 20% LaPt₂ impurity, up to 2 K, by relaxation calorimetry, on a polycrystal (Kawashima et al., arXiv:1210.4624, 2012).", "Measured: Sommerfeld coefficient 2.21 mJ/(K² mol of atoms) (with under 20% LaPt₂ impurity, up to 2 K, by relaxation calorimetry, on a polycrystal)."], "notes_on_the_results": {"notes": ["The relaxed crystal is itself among the listed phases, one from the Materials Project, and the Materials Project or the COD lists a sample in its space group.", "No lower state came from starting with parallel spins."]}, "run_times": {"relaxation_and_ground_state": ["Our DFT code, r²SCAN single point, 2 runs (14 atoms): 13 s (112 k-points, light settings) and 18 s (32 k-points, spin-polarised) on 4 vCPUs (AMD EPYC).", "Our DFT code, r²SCAN single point, 3 runs (14 atoms): from 12 s (112 k-points, spin-polarised, light settings) to 15 s (320 k-points) on 16 vCPUs (AMD EPYC), summing to 39 s.", "Our DFT code, r²SCAN relaxation (14 atoms, 135 k-points, 6 steps): 19 s on 16 vCPUs (AMD EPYC).", "Our DFT code, r²SCAN single point with band energies (14 atoms, 175 k-points, bands at 154 k-points): 24 s on 16 vCPUs (AMD EPYC).", "Our DFT code, r²SCAN single point with density of states (14 atoms, 80 k-points, 640-point k-mesh for the density of states): 14 s on 16 vCPUs (AMD EPYC).", "Our DFT code, r²SCAN+SOC single point with density of states (14 atoms, 80 k-points, 640-point k-mesh for the density of states): 69 s on 16 vCPUs (AMD EPYC).", "Together these used 46 vCPU-minutes."]}}